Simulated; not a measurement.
{"formula": "Ti6Pt7Al16", "space_group": "Fm-3m", "property": "Bader charges", "method": {"name": "r²SCAN, with Bader's analysis of the density", "program": "our DFT code", "known_error": "In our tests on over 100 crystals, our DFT code's and VASP's mean charges of an element differed by 0.01 e in the median, and by about 0.3 e at most, in perchlorates, where our DFT code's match a calculation with all the electrons."}, "notes": ["Sites are numbered by element in the order of the structure's list, and are given only where an element's atoms differ by 0.05 e or more.", "A Bader charge is not an oxidation state: in a salt it's usually smaller, and in an alloy it also counts how the atoms share the space.", "Our own script averages the atoms' charges, and gives any maximum of the density on a bond between two like atoms of a non-metal or metalloid to those atoms.", "Electrons between the atoms, as in an electride, count as an atom's unless the density has a maximum there.", "The values leave out spin–orbit coupling."], "structure": {"cell": {"a": 12.159}, "sites": [["Ti", "24e", 0.3269, 0, 0], ["Pt", "4a", 0, 0, 0], ["Pt", "24d", 0, 0.25, 0.25], ["Al", "32f", 0.1201, 0.1201, 0.1201], ["Al", "32f", 0.3389, 0.3389, 0.3389]], "relaxed_in": "r²SCAN", "starting_structure": "a calculated one from the Materials Project"}, "values": {"mean_charges_e": {"Ti": 1.05, "Pt": -4.69, "Al": 1.66}, "charges_of_unlike_sites_e": {"Pt1": -4.64, "Pt2": -4.7, "Al1": 1.91, "Al2": 1.4}, "mean_basin_volumes_Å3": {"Ti": 12.8, "Pt": 36.0, "Al": 7.5}}, "ground_state": {"method": "r²SCAN", "program": "our DFT code", "energy_above_hull_meV_per_atom": 0, "magnetic_order": "none"}, "run_times": {"this_property": ["Our DFT code, r²SCAN single point with Bader charges (29 atoms, 6×6×6 k-mesh): 27 s on 16 vCPUs (AMD EPYC)."]}}